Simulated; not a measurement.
{"formula": "LaAuIn2", "space_group": "I4/mmm", "property": "optical response and colour of a metal", "method": {"name": "r²SCAN", "program": "dft", "known_error": "In our tests on 21 metals, its reflectance near 633 nm missed the measured one by 4 percentage points in the median, but by 19 to 28 in copper, TiN and AuAl₂, and in an earlier test by 38 in VN."}, "notes": ["The spectrum is that of independent particles, without local fields or spin–orbit coupling. The free electrons' damping isn't calculated, but taken as 0.1 eV. The transitions between bands are smeared by 0.1 eV, and their lifetimes, which would smooth peaks and dips, are left out.", "A reflectance is a flat surface's at normal incidence, and the colour is that of its mirror reflection in daylight. They and ε are means over polarisations. The film is free-standing and has that mean ε, and the sunlight is AM1.5G. The sphere is far smaller than the wavelength, and a value for a range is a mean over photon energy.", "r²SCAN puts the filled d bands of Au too high, so any transitions from them begin too low, in a true metal by some tenths of an eV. r²SCAN misplaces the f levels of La, so the transitions from or to them are unreliable.", "The lowest plasmon is taken as the first energy at which ε₁ rises through zero with an ε₂ under 2, or under 5 if that zero is sharp. The strongest peak of energy loss can lie far higher. Over 8 eV ε₁ often grazes zero, so the plasmon can be many eV wide, and another zero could have counted. Its energy hasn't been tested against measurement."], "values": {"unscreened_plasma_energy_of_free_electrons_eV": 4.42, "least_unscreened_plasma_energy_over_polarisations_eV": 3.77, "polarisation_of_plasmon_and_onset": "across c", "lowest_plasmon_eV": 11.65, "interband_onset_eV": null, "reflectance_percent": {"450 nm": 57, "550 nm": 69, "633 nm": 73, "650 nm": 74}, "permittivity_at_633_nm": {"ε1": -14, "ε2": 14}, "interband_ε2": {"0.5 eV": 77, "0.75 eV": 75, "1 eV": 74, "1.25 eV": 48, "1.5 eV": 27, "2 eV": 13, "3 eV": 7.6, "5 eV": 6.1}, "plasmonic_quality_−ε1/ε2_at_633_nm": 1.1, "colour_CIELAB": {"L*": 86, "a*": -1, "b*": 9, "C*": 10}, "sunlight_absorbed_by_an_opaque_piece_percent": 28, "daylight_through_a_10_nm_film_percent": 31, "width_of_hyperbolic_range_eV": 0.0, "absorption_of_a_small_sphere_in_water_um2_per_um3": {"400 to 700 nm": 23, "700 to 1350 nm": 2.7}, "mean_interband_ε2_from_800_to_2500_nm": 60}, "structure": {"cell": {"a": 4.901, "c": 17.028}, "sites": [["La", "4e", 0, 0, 0.1376], ["Au", "4d", 0, 0.5, 0.25], ["In", "4c", 0, 0.5, 0], ["In", "4e", 0, 0, 0.3571]], "relaxed_in": "r²SCAN", "starting_structure": "a calculated one from the Alexandria database"}, "ground_state": {"method": "r²SCAN", "program": "dft", "energy_above_hull_meV_per_atom": 59, "magnetic_order": "none"}, "notes_on_the_results": {"notes": ["The free electrons' plasma energy is 4.42 eV (4.7 across c and 3.8 along c). The plasmon is given for light polarised across c, where the crystal conducts best. With the transitions between bands, the lowest plasmon lies at 11.65 eV, where that polarisation's ε₁ rises through zero and ε₂, with the free electrons' part, is 0.50.", "For light polarised across c, the ε₂ of the transitions between bands is already over 1 at 0.3 eV, the lowest energy that is looked at, so no onset is given. A clear window, in which it stays under 1 just above the plasmon, is looked for only where the plasmon lies under 5 eV.", "At 633 nm, depending on the polarisation, it reflects 75% across c and 68% along c, a contrast of 7 points.", "The absorption of a small sphere of it in water has no strong, clear peak between 0.5 and 5 eV, but rises to 84 μm² per μm³ by 5 eV. The sphere's plasmon needs ε₁ near −3.5 and a small ε₂.", "From 0.63 eV to 0.74 eV, ε₁ is negative for one polarisation and positive for another. But to count as hyperbolic it has to be larger in size than ε₂ in both, and no such range is 0.05 eV wide. Within that stretch it comes nearest at 0.68 eV, where ε is −15 + 72i across c and 2.7 + 93i along c.", "The remaining notes are on the crystal's structure and ground state.", "Another structure of this formula, one from Alexandria in space group Cmcm, lies 39 meV per atom below the crystal."]}, "run_times": {"this_property": ["r²SCAN single point with independent-particle optics (8 atoms, 392 k-points, 196-point k-mesh for the optics, 139 bands, k·p interpolation between the k-points): 68 s on 4 vCPUs (AMD EPYC)."]}}